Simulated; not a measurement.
{"formula": "Ca3In2P4", "space_group": "C2/c", "property": "relaxed structure and formation energy", "method": {"name": "r²SCAN", "program": "dft", "known_error": "On compounds other than oxides and halides in our tests, it missed measured formation enthalpies by 0.06 eV per atom and volumes by 1.6% on average. Its competing phases and elements may have used any of our builds. Put on one zero, their energies agreed within 0.13 meV per atom in nine of ten, but about one magnetic run in fifty ended in another state."}, "notes": ["A learned potential took the relaxation's first steps, and DFT finished it. No distortion of lower symmetry was looked for, except any that an order of spins or orbitals brings, so the crystal may be unstable against one.", "The hull is built from a list of measured and predicted phases of these elements, in the same method. Most of those were relaxed by a learned potential and then loosely by DFT, which in a few left the potential's cell as it was.", "A label such as Ca1 counts that element's sites, in the structure's order.", "The gap in r²SCAN is typically 20 to 30% too narrow, by our tests."], "values": {"formation_energy_eV_per_atom": -0.971, "energy_above_hull_meV_per_atom": 44, "cohesive_energy_eV_per_atom": 3.7, "band_gap_eV": 1.53, "gap_is_direct": false, "least_direct_gap_eV": 1.67, "density_g_per_cm3": 3.48, "volume_Å3_per_atom": 25.1, "magnetic_order": "none", "dimensions_of_bonding": 3, "is_polar": false, "nearest_neighbours_Å": {"In–P": 2.54, "Ca–P": 2.86}, "neighbours": {"Ca1": "6 P (2 at 2.86, 2 at 3.01 and 2 at 3.09 Å) [CaP₆ octahedron, angles 79 to 100°]", "Ca2": "5 P at 2.87 to 3.04 Å", "In": "4 P at 2.54 to 2.61 Å and 1 In at 3.21 Å [InP₄ tetrahedron, angles 104 to 116°]", "P1": "2 In at 2.60 and 2.61 Å (76° apart) and 4 Ca at 2.94 to 3.09 Å", "P2": "2 In at 2.54 and 2.55 Å (115° apart) and 4 Ca (1 at 2.86, 1 at 2.87 and 2 at 3.01 Å)"}, "shortest_distances_of_other_pairs_Å": {"Ca–In": 3.48, "Ca–Ca": 3.61}, "lowest_mixture_of_other_formulas": [{"formula": "Ca5In2P6", "space_group": "Pbam", "share_of_atoms": 0.722, "formation_energy_eV_per_atom": -1.092, "structure_is_by_analogy": true}, {"formula": "CaIn2P2", "space_group": "P6_3/mmc", "share_of_atoms": 0.278, "formation_energy_eV_per_atom": -0.779, "structure_is_from": "the Materials Project"}], "energy_above_that_mixture_meV_per_atom": 34}, "structure": {"cell": {"a": 12.874, "b": 10.026, "c": 7.003, "beta": 90.99}, "sites": [["Ca", "4e", 0, 0.0962, 0.25], ["Ca", "8f", 0.1222, 0.3769, 0.0237], ["In", "8f", 0.1952, 0.1245, 0.5985], ["P", "8f", 0.1073, 0.3346, 0.4515], ["P", "8f", 0.1455, 0.0976, 0.9455]], "relaxed_in": "r²SCAN", "before_relaxation": {"source": "a guess, made by putting other elements into another crystal's structure, and relaxing or resizing it with learned potentials", "space_group": "C2/c", "cell": {"a": 12.837, "b": 10.076, "c": 6.912, "beta": 91.94}, "sites": [["Ca", "4e", 0, 0.0978, 0.25], ["Ca", "8f", 0.1215, 0.3763, 0.0103], ["In", "8f", 0.196, 0.1238, 0.6], ["P", "8f", 0.1074, 0.3345, 0.4549], ["P", "8f", 0.1455, 0.0976, 0.9478]]}}, "notes_on_the_results": {"notes": ["Through its 6 P, Ca1 shares faces with 2 Ca, edges with 2 Ca and 4 In, and corners with 8 Ca (Ca–P–Ca 128 to 150°) and 4 In. Through its 5 P, Ca2 shares a face with 1 Ca, edges with 3 Ca and 2 In, and corners with 6 Ca (Ca–P–Ca 92 to 150°) and 6 In. Through its 4 P, In shares edges with 4 Ca and 1 In, and corners with 8 Ca and 2 In (In–P–In 115°).", "The formation energy is relative to fcc Ca, tetragonal In and black P (measured enthalpies usually start from red P or else from white P, which lies higher).", "The crystal lies 44 meV per atom above another structure of this formula, one built by analogy with a form of Ca₃In₂As₄, in space group Pnnm. That structure has a formation energy of −1.016 eV per atom and 24.0 Å³ per atom, and is listed with 18 atoms in its primitive cell. On its own mesh of k-points, that structure's gap is 1.1 eV in r²SCAN.", "The relaxed crystal is itself among the listed phases, one built by analogy with a form of Ca₃Al₂P₄.", "No moments survive from a start with parallel spins.", "The band gap is indirect, from Γ to a point near k = (0.07, 0.5, 0.32). The least direct gap lies at Γ. Here k is in the reciprocal axes of the conventional cell."]}, "run_times": {"relaxation_and_ground_state": ["The learned potential PET-MAD, first guess at the structure, which DFT may not use (18 atoms): 14 s on 4 vCPUs (AMD EPYC).", "r²SCAN single point (18 atoms, 24 k-points, spin-polarised): 16 s on 4 vCPUs (AMD EPYC).", "r²SCAN single point (18 atoms, 90 k-points): 10 s on 16 vCPUs (AMD EPYC).", "r²SCAN relaxation (18 atoms, 24 k-points, 5 steps): 12 s on 16 vCPUs (AMD EPYC).", "r²SCAN single point with band energies, 3 runs (18 atoms, 24 k-points): from 11 s (bands at 45 k-points) to 19 s (bands at 68 k-points) on 16 vCPUs (AMD EPYC), summing to 42 s.", "Together these used 19 vCPU-minutes."]}}